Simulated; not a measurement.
{"formula": "CH3LiO3", "space_group": "Pna2_1", "property": "piezoelectric response", "method": {"name": "r²SCAN+rVV10, from the Berry phases and stresses of strained cells, the Born charges and the vibrations at Γ, at 0 K, with the response to a field in r²SCAN", "program": "dft", "known_error": "In our tests of r²SCAN on three crystals like wurtzite, d₃₃ was 2 to 20% from the measured one, and a soft crystal's coefficients, or those whose electrons' and atoms' parts largely cancel, can be much further off."}, "notes": ["The H nuclei's zero-point motion is left out, and can change the response greatly where a hydrogen bond is short or a group of atoms turns easily.", "The coefficients are the independent ones of one domain, in Voigt's notation, with x along a and y in the plane of a and b. e is for a held strain, and d for a free crystal. Both change sign in the inverted crystal.", "The remaining notes are on the crystal's structure and ground state.", "The gap in r²SCAN+rVV10 is typically 20 to 30% too narrow, by our tests."], "values": {"largest_longitudinal_e_C_per_m2": 0.22, "largest_longitudinal_d_pC_per_N": 8.7, "largest_shear_d_pC_per_N": 15.2, "size_of_hydrostatic_d_pC_per_N": 0.4, "largest_longitudinal_g_mV_m_per_N": 219, "largest_thickness_coupling_k2_percent": 2.4, "largest_shear_thickness_coupling_k2_percent": 3.7, "largest_clamped_film_e31f_C_per_m2": 0.18, "largest_harvesting_figure_GPa": 0.91, "e_C_per_m2": {"e15": -0.05, "e24": 0.08, "e31": 0.03, "e32": 0.03, "e33": -0.22}, "d_pC_per_N": {"d15": -2.6, "d24": 15.2, "d31": 6.1, "d32": 2.2, "d33": -8.7}, "elastic_constants_GPa": {"C11": 50.0, "C12": 13.1, "C13": 34.4, "C22": 25.1, "C23": 12.6, "C33": 52.8, "C44": 5.2, "C55": 18.3, "C66": 4.8}}, "structure": {"cell": {"a": 9.917, "b": 6.206, "c": 4.759}, "sites": [["Li", "4a", 0.0515, 0.114, 0], ["H", "4a", 0.0196, 0.5197, 0.3843], ["H", "4a", 0.1275, 0.6038, 0.6046], ["H", "4a", 0.2087, 0.6482, 0.1068], ["C", "4a", 0.2008, 0.1083, 0.4821], ["O", "4a", 0.0301, 0.6055, 0.5561], ["O", "4a", 0.0917, 0.0815, 0.6115], ["O", "4a", 0.2142, 0.0943, 0.2199]], "relaxed_in": "r²SCAN+rVV10", "starting_structure": "a calculated one from the Materials Project"}, "ground_state": {"method": "r²SCAN+rVV10", "program": "dft", "energy_above_hull_meV_per_atom": 68, "magnetic_order": "none"}, "notes_on_the_results": {"notes": ["The longitudinal e is largest in size along c, at −0.22 C/m². Of that, +0.33 comes from the electrons with the atoms held, and −0.55 from the atoms' shifts, to which the vibration at 1385 cm⁻¹ (50% O, 37% C and 13% H, by kinetic energy) gives −0.32.", "A plate's most nearly longitudinal thickness vibration has a coupling k² of up to 2.4%, with the plate's normal along c. Along it, the static permittivity with the cell held is 4.3, and the stiffness against stretching is 53 GPa. A shear thickness vibration's k² is up to 3.7%, with the normal along b. Its motion is along (x, y, z) = (0.00, 0.00, 1.00), with an e of 0.08 C/m² in size and a stiffness at zero field of 5.2 GPa. The static permittivity along that normal is 3.5.", "In a film that its substrate holds in the plane, the transverse coefficient e₃₁,f, which is the charge on its faces for a stretch in the plane, is up to 0.18 C/m² in size, with the film's normal along c. With that normal, e₃₁,f is +0.18 C/m² for a stretch along (x, y, z) = (1.00, 0.00, 0.00), against +0.08 for one across that. Of the +0.18, −0.46 comes from the electrons with the atoms held, and +0.64 from the atoms' shifts. The harvesting figure e₃₁,f²/ε is up to 0.91 GPa, with the normal along (x, y, z) = (0.00, 0.94, 0.34), where e₃₁,f is 0.17 C/m² in size and the film's relative permittivity is 3.6.", "In size, the largest longitudinal d is 8.7 pC/N, along c. The largest voltage coefficient g of a plate with electrodes on its faces, which is d over the free crystal's permittivity, both along its normal, is 219 mV m/N, along c. The largest shear coefficient of any cut is 15.2 pC/N in size, with the field along b, and the shear in a plane that contains the field. The hydrostatic coefficient, which is the polarisation that an equal pressure on all sides gives, is 0.4 pC/N in size. For a field along the polar axis, in whichever sense gives the larger result, the least of the three principal strain coefficients is −6.1 pC/N."]}, "run_times": {"this_property": ["r²SCAN+rVV10 finite-difference Γ-point phonons with their ground state (32 atoms, 36 k-points): 2.5 min on 16 vCPUs (AMD EPYC).", "r²SCAN DFPT permittivity and Born charges with their ground state (32 atoms, 36 k-points, further k-points of its own for the field's response): 11 s on 16 vCPUs (AMD EPYC).", "r²SCAN+rVV10 single point with Berry-phase polarisation, 7 runs (32 atoms, 72 k-points): 7 to 13 s each on 16 vCPUs (AMD EPYC), summing to 61 s.", "Together these used 58 vCPU-minutes."]}}